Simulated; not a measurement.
{"formula": "VCrMnAl", "space_group": "F-43m", "property": "surface energy and work function", "of": {"face": "(1 1 1)", "terminations": ["half a plane of Cr, with V at 0.86 Å beneath it as cut", "half a plane of Cr, with Al at 0.86 Å beneath it as cut"]}, "method": {"name": "r²SCAN on a slab", "program": "dft", "known_error": "In our r²SCAN tests on four faces of Fe and Ni, work functions were 0.25 to 1.0 eV too low, and Fe's mean surface energy matched measurement; other magnets' are untested."}, "notes": ["The slab was started in the crystal's magnetic order, and no other was tried at the face.", "The surface stress is rough: in our test on one face of a metal, it went from 0.8 to 1.9 N/m with the mesh and the thickness.", "The moments are sizes, for each element's outermost atoms, however deep those lie. Each is within a sphere whose radius is about 0.4 of its atom's shortest bond, so a change in that bond at the face changes the value by that alone.", "The cut leaves half of one plane on each side, and a face that ends in a whole plane can have very different values.", "The cut breaks 19.6 Cr–Mn (2.97 Å), 19.6 V–Al (2.97 Å), 13.1 Cr–Al (2.57 Å), 13.1 V–Cr (2.57 Å), 6.5 Mn–Al (2.57 Å) and 6.5 V–Mn (2.57 Å) bonds per nm², for the two new faces together.", "The slab's two sides differ, so its energy and stress are their means, and any pair of numbers is in the order of the terminations.", "The slab is bare and stoichiometric. A learned potential (PET-OMat) chose its cut and starting positions, from which r²SCAN relaxed it, with its middle held. A reconstruction may have been missed, and no other thickness was tried.", "The remaining notes are on the crystal's structure and ground state.", "r²SCAN can give a metal moments that are too large, or that the real one lacks, and can choose the wrong order."], "structure": {"cell": {"a": 5.94}, "sites": [["V", "4a", 0, 0, 0], ["Cr", "4c", 0.25, 0.25, 0.25], ["Mn", "4d", 0.75, 0.75, 0.75], ["Al", "4b", 0.5, 0.5, 0.5]], "relaxed_in": "r²SCAN", "starting_structure": "a calculated one from the Open Quantum Materials Database", "slab": {"atoms": 24, "thickness_A": 10.3, "surface_cell": {"a": 4.2, "b": 7.27, "gamma": 90.0}}}, "values": {"mean_surface_energy_J_per_m2": 2.51, "work_function_eV": [4.02, 4.06], "mean_tensile_surface_stress_averaged_over_directions_N_per_m": -1.1, "outer_atoms_move_out_from_slab_middle_A": [{"Cr": 0.08}, {"Cr": 0.1}], "moment_within_spheres_of_topmost_atoms_μB": [{"Cr": 3.66, "V": 2.13, "Mn": 3.07}, {"Cr": 3.72, "V": 1.79, "Mn": 3.25}], "their_moment_within_spheres_in_the_crystal_μB": [{"Cr": 2.22, "V": 1.59, "Mn": 2.53}, {"Cr": 2.22, "V": 1.59, "Mn": 2.53}]}, "ground_state": {"method": "r²SCAN", "program": "dft", "energy_above_hull_meV_per_atom": 0, "magnetic_order": "ferrimagnetic"}, "notes_on_the_results": {"notes": ["Another cut of this face gives 2.53 J/m², as the mean of its two sides."]}, "run_times": {"this_property": ["The learned potential PET-OMat, first guess at the structure, which DFT may not use (4 atoms): 14 s on 4 vCPUs (Intel Xeon).", "The learned potential PET-OMat, screening and relaxations of candidate slabs, 3 runs (at most 96 atoms): from 21 s (1 face) to 58 s (7 faces) on 16 vCPUs (AMD EPYC), summing to 1.7 min.", "r²SCAN relaxation in a fixed cell, 4 runs (spin-polarised, cell with vacuum): from 25 s (12 atoms, 81 k-points, 6 steps) to 82 s (24 atoms, 45 k-points, 6 steps) on 16 vCPUs, summing to 3.2 min.", "r²SCAN single point, 5 runs (spin-polarised): from 17 s (12 atoms, 169 k-points, cell with vacuum) to 2.2 min (24 atoms, 104 k-points, cell with vacuum) on 16 vCPUs (AMD EPYC), summing to 5.5 min.", "r²SCAN single point, 3 runs (4 atoms, spin-polarised): from 74 s (3,211 k-points) to 2.5 min (4,030 k-points) on 4 vCPUs (AMD EPYC), summing to 5.1 min.", "Together these used 3.1 vCPU-hours.", "These runs were for 4 cuts of its faces together."]}}